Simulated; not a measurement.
{"formula": "Ge3N4", "space_group": "Fd-3m", "property": "surface energy and band edges", "of": {"face": "(1 1 0)", "termination": "half a plane of N, with half a plane of Ge at 0.09 Å, half a plane of N at 0.19 Å and Ge2N2 at 1.55 Å beneath it as cut"}, "method": {"name": "r²SCAN on a slab, with HSE06 for the band edges that are marked so", "program": "dft", "known_error": "In our tests on ten faces, ionisation energies were on average 0.4 eV off in HSE06 and 0.8 in r²SCAN, and up to 1.1 and 1.7 too low (MgO), and seven faces' affinities 0.3 and 0.4 eV off on average, and up to 0.9 and 1.2; the surface energy is untested."}, "notes": ["The band edges are the crystal's own, and leave out the face's states in the gap.", "The cut isn't flat, but goes round some atoms.", "The cut breaks 21.0 Ge–N (1.89 to 1.99 Å) bonds per nm², for the two new faces together.", "The slab is bare and stoichiometric. A learned potential (PET-OMat) chose its cut and starting positions, from which r²SCAN relaxed it, with its middle held. A reconstruction may have been missed.", "The remaining notes are on the crystal's structure and ground state.", "The gap in r²SCAN is typically 20 to 30% too narrow, by our tests."], "caution": "Some of these results are doubtful; see the notes after them.", "values": {"surface_energy_J_per_m2": 2.54, "ionisation_energy_eV": 7.39, "electron_affinity_eV": 4.71, "ionisation_energy_hse06_eV": 7.89, "electron_affinity_hse06_eV": 4.45, "gap_at_face_eV": 0.69, "filled_surface_states_above_valence_top_eV": 1.03, "empty_surface_states_below_conduction_bottom_eV": 0.96, "tensile_surface_stress_averaged_over_directions_N_per_m": -0.5, "outer_atoms_move_out_from_slab_middle_A": {"N": 0.08}}, "structure": {"origin_choice": 2, "cell": {"a": 8.215}, "sites": [["Ge", "8a", 0.125, 0.125, 0.125], ["Ge", "16d", 0.5, 0.5, 0.5], ["N", "32e", 0.2581, 0.2581, 0.2581]], "relaxed_in": "r²SCAN", "starting_structure": "a calculated one from the Materials Project", "slab": {"atoms": 84, "thickness_A": 17.4, "surface_cell": {"a": 5.81, "b": 8.22, "gamma": 90.0}}}, "ground_state": {"method": "r²SCAN", "program": "dft", "energy_above_hull_meV_per_atom": 108, "magnetic_order": "none"}, "notes_on_the_results": {"notes": ["The face's states suggest that broken Ge–N bonds are left dangling, and a face that rebonds can have a far lower energy and other band edges.", "The surface stress isn't converged with thickness: a thinner slab gives -0.7 N/m.", "The remaining notes are on the crystal's structure and ground state.", "The crystal lies 108 meV per atom above another structure of this formula, one from the Materials Project in space group P31c."]}, "run_times": {"this_property": ["The learned potential PET-OMat, first guess at the structure, which DFT may not use (14 atoms): 7 s on 4 vCPUs (AMD EPYC).", "The learned potential PET-OMat, screening and relaxations of candidate slabs, 4 runs (at most 128 atoms): from 1.7 min (1 face) to 7.1 min (8 faces) on 16 vCPUs, summing to 13 min.", "r²SCAN single point, 25 runs: from 13 s (70 atoms, 16 k-points, cell with vacuum) to 12 min (140 atoms, 60 k-points, cell with vacuum) on 16 vCPUs (AMD EPYC), summing to 48 min.", "r²SCAN single point, 13 runs: from 6 s (14 atoms, 96 k-points) to 90 s (14 atoms, 1,620 k-points) on 4 vCPUs (AMD EPYC), summing to 6.0 min.", "r²SCAN relaxation in a fixed cell, 12 runs (cell with vacuum): from 13 s (42 atoms, 9 k-points, 8 steps) to 4.1 min (140 atoms, 12 k-points, 7 steps) on 16 vCPUs (AMD EPYC), summing to 16 min.", "r²SCAN single point with band energies, 3 runs (cell with vacuum): from 1.8 min (84 atoms, 20 k-points, bands at 22 k-points) to 5.2 min (140 atoms, 15 k-points, bands at 22 k-points) on 16 vCPUs (AMD EPYC), summing to 12 min.", "r²SCAN single point with band energies (14 atoms, 4×4×4 k-mesh, bands at 1 k-point): 4 s on 4 vCPUs (AMD EPYC).", "HSE06 single point with band energies (14 atoms, 4×4×4 k-mesh, bands at 1 k-point): 9 s on 16 vCPUs (AMD EPYC 9R45).", "HSE06 single point, 4 runs (cell with vacuum): from 6.4 min (42 atoms, 16 k-points) to 68 min (84 atoms, 6 k-points) on 16 vCPUs (AMD EPYC), summing to 2.3 h.", "HSE06 single point (84 atoms, 8 k-points, cell with vacuum): 34 min on 32 vCPUs (AMD EPYC).", "Together these used 80 vCPU-hours.", "These runs were for 7 cuts of its faces together."]}}